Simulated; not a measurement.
{"formula": "V6Cr3Mn", "space_group": "P2_1/m", "property": "relaxed structure and formation energy", "method": {"name": "r²SCAN", "program": "dft", "known_error": "On magnetic metals in our tests, it missed measured formation enthalpies by 0.08 eV per atom and volumes by 2% on average. Its competing phases and elements may have used any of our builds. Put on one zero, their energies agreed within 0.13 meV per atom in nine of ten, but about one magnetic run in fifty ended in another state."}, "notes": ["A learned potential took the relaxation's first steps, and DFT finished it. No distortion of lower symmetry was looked for, except any that an order of spins or orbitals brings, so the crystal may be unstable against one.", "The hull is built from a list of measured and predicted phases of these elements, in the same method. Most of those were relaxed by a learned potential and then loosely by DFT, which in a few left the potential's cell as it was.", "In our tests the cohesive energies of 22 transition metals missed by 0.4 eV per atom on average, and a compound carries its elements' errors in proportion.", "The states at the Fermi level are averaged over about 0.1 eV.", "A label such as V1 counts that element's sites, in the structure's order.", "The formation energy is relative to bcc V, antiferromagnetic bcc Cr and antiferromagnetic δ-Mn (lower in r²SCAN than its usual form).", "Our list of phases has no other structure of this formula, so none was compared.", "r²SCAN puts the magnetic metals Cr, Fe and Co too low in energy beside many of their compounds, so one that has been made can seem unstable, most of all where that element is among its competing phases. In our tests, the formation energies of CoSb, Co₂P, Zr₂Co, HfCo₂, FeGe, FeSi and Cr₃Si lay about 0.1 to 0.2 eV per atom above measured ones, but those of Pt's alloys with Cr or Fe (CrPt₃, FePt, FePt₃ and Fe₃Pt) lay about as far below.", "r²SCAN can give a metal moments that are too large, or that the real one lacks, and can choose the wrong order."], "caution": "Some of these results are doubtful; see the notes after them.", "structure": {"cell": {"a": 7.349, "b": 4.105, "c": 8.839, "beta": 107.66}, "sites": [["V", "2e", 0.0475, 0.25, 0.398], ["V", "2e", 0.248, 0.25, 1.0003], ["V", "2e", 0.3477, 0.25, 0.2993], ["V", "2e", 0.4491, 0.25, 0.601], ["V", "2e", 0.6518, 0.25, 0.1982], ["V", "2e", 0.8558, 0.25, 0.8029], ["Cr", "2e", 0.1518, 0.25, 0.701], ["Cr", "2e", 0.7512, 0.25, 0.4984], ["Cr", "2e", 0.9481, 0.25, 0.1012], ["Mn", "2e", 0.5488, 0.25, 0.902]], "relaxed_in": "r²SCAN", "before_relaxation": {"source": "a calculated one from the Alexandria database", "space_group": "P2_1/m", "cell": {"a": 7.168, "b": 4.119, "c": 8.781, "beta": 105.96}, "sites": [["V", "2e", 0.0456, 0.25, 0.3992], ["V", "2e", 0.2529, 0.25, 0.998], ["V", "2e", 0.3497, 0.25, 0.2997], ["V", "2e", 0.4465, 0.25, 0.6033], ["V", "2e", 0.6511, 0.25, 0.1961], ["V", "2e", 0.8537, 0.25, 0.8038], ["Cr", "2e", 0.1503, 0.25, 0.7005], ["Cr", "2e", 0.7483, 0.25, 0.4995], ["Cr", "2e", 0.9509, 0.25, 0.1004], ["Mn", "2e", 0.5501, 0.25, 0.9011]]}}, "values": {"formation_energy_eV_per_atom": -0.022, "energy_above_hull_meV_per_atom": 23, "cohesive_energy_eV_per_atom": 4.19, "band_gap_eV": 0.0, "states_at_fermi_level_per_eV_per_atom": 0.74, "unenhanced_sommerfeld_coefficient_mJ_per_K2_per_mol_of_atoms": 1.75, "density_g_per_cm3": 6.75, "volume_Å3_per_atom": 12.7, "magnetic_order": "antiferromagnetic", "kind_of_order_is_decided_in_this_method": true, "net_moment_μB_per_formula_unit": 0.0, "dimensions_of_bonding": 3, "is_polar": false, "nearest_neighbours_Å": {"V–Mn": 2.49, "V–Cr": 2.5, "V–V": 2.52}, "neighbours": {"V1": "7 Cr at 2.50 to 2.59 Å and 7 V at 2.61 to 2.95 Å", "V2": "4 Cr (2 at 2.51, 1 at 2.52 and 1 at 2.62 Å), 7 V (1 at 2.52 and 6 at 2.88 to 2.95 Å) and 3 Mn (2 at 2.53 and 1 at 2.61 Å)", "V3": "8 V at 2.52 to 2.65 Å, 4 Cr (1 at 2.93 and 3 at 2.95 Å) and 2 Mn at 2.96 Å", "V4": "4 Cr (2 at 2.52, 1 at 2.59 and 1 at 2.64 Å), 9 V (3 at 2.53 to 2.54 and 6 at 2.95 to 2.98 Å) and 1 Mn at 2.54 Å", "V5": "3 Mn (1 at 2.49 and 2 at 2.53 Å), 4 Cr (2 at 2.51, 1 at 2.53 and 1 at 2.57 Å) and 7 V at 2.65 to 2.95 Å", "V6": "5 Cr at 2.50 to 2.59 Å, 8 V (2 at 2.54 and 6 at 2.88 to 2.98 Å) and 1 Mn at 2.66 Å", "Cr1": "8 V at 2.51 to 2.59 Å, 1 Mn at 2.92 Å and 5 Cr (4 at 2.93 and 1 at 2.95 Å)", "Cr2": "11 V at 2.52 to 2.95 Å and 3 Cr (2 at 2.93 and 1 at 2.95 Å)", "Cr3": "9 V at 2.50 to 2.93 Å, 1 Mn at 2.93 Å and 4 Cr (2 at 2.93 and 2 at 2.97 Å)", "Mn": "10 V at 2.49 to 2.96 Å, 2 Mn at 2.91 Å and 2 Cr at 2.92 and 2.93 Å"}, "lowest_mixture_of_other_formulas": [{"formula": "V", "share_of_atoms": 0.5}, {"formula": "Cr", "share_of_atoms": 0.3}, {"formula": "VMn", "space_group": "Pm-3m", "share_of_atoms": 0.2, "formation_energy_eV_per_atom": -0.224, "structure_is_from": "the Materials Project"}], "energy_above_that_mixture_meV_per_atom": 23}, "notes_on_the_results": {"notes": ["The relaxed crystal is itself among the listed phases, one from Alexandria.", "Against the structure on which the magnetic orders were first compared, the lowest one's relaxation strains the crystal by up to 2.0% and shifts atoms by up to 0.06 Å."]}, "run_times": {"relaxation_and_ground_state": ["The learned potential PET-OMat, first guess at the structure, which DFT may not use (20 atoms): 8 s on 4 vCPUs (Intel Xeon).", "r²SCAN single point, with its SCF unconverged, 2 runs (20 atoms, spin-polarised): 4.2 min (36 k-points) and 54 min (168 k-points, light settings) on 4 vCPUs (Intel Xeon).", "r²SCAN single point (20 atoms, 36 k-points, spin-polarised): 33 s on one H100 GPU.", "r²SCAN single point, 2 runs (20 atoms, spin-polarised, light settings): 6.1 min (144 k-points) and 14 min (168 k-points) on 4 vCPUs.", "r²SCAN single point (20 atoms, 168 k-points, spin-polarised, light settings): 3.9 min on 32 vCPUs (AMD EPYC).", "r²SCAN relaxation, 2 runs (20 atoms, spin-polarised): 6 s (320 k-points, 4 steps) and 8 s (168 k-points, 8 steps) on one H100 GPU.", "r²SCAN relaxation, 6 runs: from 33 s (20 atoms, 150 k-points, 8 steps) to 3.1 min (40 atoms, 84 k-points, spin-polarised, 8 steps) on 16 vCPUs, summing to 8.8 min.", "r²SCAN single point, 30 runs: from 7 s (20 atoms, 168 k-points, light settings) to 1.9 min (40 atoms, 160 k-points, spin-polarised) on 16 vCPUs, summing to 26 min.", "r²SCAN single point, 36 runs (spin-polarised): from 40 s (20 atoms, 144 k-points, light settings) to 20 min (40 atoms, 96 k-points, light settings) on 4 vCPUs, summing to 2.6 h.", "r²SCAN single point, 5 runs (spin-polarised): from 3 s (20 atoms, 192 k-points, light settings) to 6 s (40 atoms, 96 k-points, light settings) on one H100 GPU, summing to 23 s.", "r²SCAN single point with band energies (40 atoms, 160 k-points, bands at 157 k-points, spin-polarised): 6.3 min on 16 vCPUs (Intel Xeon Platinum 8259CL).", "Together these used 29 vCPU-hours and 70 s of an H100."]}}